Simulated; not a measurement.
{"formula": "Sc8Cu2Al", "space_group": "C2/m", "property": "orbital make-up of the electronic states", "method": {"name": "r²SCAN, with Löwdin's projections of the states", "program": "our DFT code", "known_error": "In our tests on 61 crystals, our DFT code and VASP agreed within 0.05 eV on a centre and 1 point on a share nine times in ten, but another choice of orbitals often changes a share by 10 to 60% of itself, and typically moves a centre by 0.1 eV, or by 0.3 for an early metal's d and 0.7 for a metal's p."}, "notes": ["Our DFT code projects the states on free atoms' orbitals, made orthogonal by Löwdin's method, and our own script averages over energy, so counts and shares are approximate.", "A shell's centre is the mean energy of the middle 80% of its filled states, over all its element's atoms, and its marks are the means around their 10% and 90% points. Its count includes its share of the bonds, so a formally empty shell has one too.", "Energies are from the Fermi level, and states are counted down to −12 eV, or −17 for Sc 3d and Al 3p. A shell may have gaps between its marks, so its centre is a mean and needn't be a level. Weight in a distant band can pull a mark far out, and the centre too.", "Densities of states are of both spins, and are converged to about 5%, except beside narrow peaks and in dips. Those at the Fermi level are averaged over about 0.1 eV, so beside a steep edge they take in its tail.", "The rest of the states lies in shells that aren't named, such as most elements' outer s, or in no orbital, as between the atoms. Most metals' empty p shells aren't projected on, so their neighbours' counts and shares take in part of that weight.", "The d shell of Sc is wide enough to take in part of the neighbours' states, so its weight in the filled states and at the Fermi level can be too high."], "caution": "The crystal's structure or ground state is in some doubt; see the notes after the results.", "structure": {"cell": {"a": 17.675, "b": 3.312, "c": 8.147, "beta": 103.33}, "sites": [["Sc", "4i", 0.1203, 0, 0.474], ["Sc", "4i", 0.193, 0, 0.8557], ["Sc", "4i", 0.3679, 0, 0.8522], ["Sc", "4i", 0.4667, 0, 0.2729], ["Cu", "4i", 0.256, 0, 0.3745], ["Al", "2a", 0, 0, 0]], "relaxed_in": "r²SCAN", "starting_structure": "a calculated one from the Alexandria database"}, "values": {"filled_shells": {"Sc 3d": {"electrons_per_atom": 1.9, "centre_eV": -1.13, "lower_mark_eV": -3.2, "upper_mark_eV": -0.2}, "Cu 3d": {"electrons_per_atom": 9.7, "centre_eV": -3.33, "lower_mark_eV": -3.8, "upper_mark_eV": -2.6}, "Al 3p": {"electrons_per_atom": 2.7, "centre_eV": -2.17, "lower_mark_eV": -4.4, "upper_mark_eV": -0.7}}, "states_at_the_fermi_level_per_eV_per_atom": 0.76, "mean_states_per_eV_per_atom_in_ranges_from_the_fermi_level": {"−1.5 to 0 eV": 0.88, "−0.3 to 0 eV": 0.8, "0 to 0.3 eV": 0.96, "0 to 1.5 eV": 1.23}, "shares_at_the_fermi_level_percent": {"Sc 3d": 79, "Al 3p": 3, "Cu 3d": 2, "the rest": 16}, "states_at_the_fermi_level_per_eV_per_atom_of_its_element": {"Sc 3d": 0.83, "Cu 3d": 0.089, "Al 3p": 0.27}}, "ground_state": {"method": "r²SCAN", "program": "our DFT code", "energy_above_hull_meV_per_atom": 95, "magnetic_order": "antiferromagnetic", "kind_of_order_is_decided_in_this_method": false}, "notes_on_the_results": {"notes": ["Within 1.5 eV of the Fermi level the density of states, per eV and atom and averaged over about 0.1 eV, is highest (1.64) at the upper end of that range. Within 1.5 eV of the Fermi level it is lowest (0.63) at the lower end of that range.", "The remaining notes are on the crystal's structure and ground state.", "The magnetic order is undecided, since the lowest states are too close to rank with confidence. DFT often gives a metal weak moments that the real one lacks, so this one's may not be real."]}, "run_times": {"this_property": ["Our DFT code, r²SCAN single point with density of states (22 atoms, 11×11×11 k-mesh, 20×20×20 k-mesh for the density of states, spin-polarised): 64 min on 32 vCPUs (AMD EPYC)."]}}